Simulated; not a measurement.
{"formula": "Mg4Ta2O9", "space_group": "P-3c1", "property": "the optical frequencies, with the atoms that move in each", "method": {"name": "lattice dynamics at Γ, starting from the crystal as relaxed in r²SCAN", "program": "our DFT code", "run_in": "r²SCAN", "as_run": ["Our DFT code calculated the vibrations at Γ by perturbation theory in r²SCAN, for the relaxed crystal."], "in_general": "The harmonic frequencies at the zone centre of the primitive cell are calculated in the ground state's own method and magnetic order, for a metal or an insulator. They leave out the longitudinal shift, anharmonicity and the rest of the zone, so they can't show that a crystal is stable. Against 15 or more crystals' measurements, r²SCAN's and HSE06's highest frequency was typically 2 or 3% off, more if soft. Our DFT code gives the force constants, or VASP the forces on displaced atoms, from which our own scripts take them. The scripts impose the crystal's symmetry and the acoustic sum rule, and find the modes."}, "notes": ["Our DFT code calculated the vibrations at Γ by perturbation theory in r²SCAN, for the relaxed crystal."], "structure": {"cell": {"a": 5.155, "c": 14.029}, "sites": [["Mg", "4d", "1/3", "2/3", 0.0162], ["Mg", "4d", "1/3", "2/3", 0.3094], ["Ta", "4c", 0, 0, 0.1427], ["O", "6f", 0.2885, 0, 0.25], ["O", "12g", 0.0287, 0.3467, 0.9153]], "relaxed_in": "r²SCAN", "starting_structure": "a measured one from the Crystallography Open Database"}, "values": {"lowest_optical_vibration_at_Γ_in_cm⁻¹": 77, "highest_vibration_at_Γ_without_the_longitudinal_shift_in_cm⁻¹": 818}, "notes_on_the_results": {"notes": ["Optical vibrations at Γ in cm⁻¹, each with the element that has the largest share of its kinetic energy: 77 (×2, 71% Ta), 82 (×2, 66% Ta), 118 (×2, 89% Ta), 120 (85% Ta), 191 (69% Ta), 196 (59% Mg), 200 (60% Ta), 216 (63% Mg), 219 (×2, 54% O), 221 (89% Mg), 238 (×2, 48% Mg), 252 (61% Mg), 257 (×2, 89% O), 267 (×2, 86% O), 279 (86% Mg), 294 (76% O), 302 (×2, 58% O), 307 (×2, 56% Mg), 309 (×2, 51% O), 321 (×2, 51% Mg), 324 (84% Mg), 328 (×2, 56% O), 331 (69% Mg), 338 (×2, 56% O), 354 (70% Mg), 362 (×2, 77% Mg), 362 (×2, 83% Mg), 363 (89% O), 377 (85% O), 380 (×2, 68% Mg), 384 (×2, 82% O), 393 (98% O), 395 (81% O), 401 (×2, 57% O), 414 (84% O), 416 (×2, 77% O), 419 (×2, 69% O), 432 (×2, 80% O), 437 (97% O), 458 (95% O), 472 (97% O), 482 (×2, 95% O), 484 (×2, 95% O), 514 (66% O), 581 (×2, 96% O), 581 (×2, 96% O), 617 (79% O), 623 (×2, 94% O), 626 (×2, 93% O), 637 (97% O), 642 (94% O), 674 (×2, 95% O), 675 (×2, 94% O), 700 (86% O), 766 (99% O), 812 (93% O), 814 (96% O), 818 (97% O). In a polar crystal these are the transverse frequencies.", "Each element's frequency in cm⁻¹, if one of its atoms moved in every primitive cell, all in step, with the other atoms held, as a root mean square over sites and directions: Mg 335, Ta 231 and O 496. The root mean square of all the frequencies at Γ, with the three acoustic ones as zero, is 430 cm⁻¹."]}, "run_times": {"this_calculation": ["Our DFT code, r²SCAN DFPT Γ-point phonons with their ground state (30 atoms, 36 k-points): 5.3 min on 16 vCPUs (AMD EPYC)."]}}